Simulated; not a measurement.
{"formula": "TlTaO4", "space_group": "P2/c", "property": "band gap", "method": {"name": "HSE06, without phonons or spin–orbit coupling, but for the values that name the coupling", "program": "dft", "known_error": "In our tests on 25 oxides of early transition metals to which it gave 2 to 4 eV, HSE06 missed the measured gap, mostly an edge of absorption, by 0.4 eV on average, and was usually too wide."}, "notes": ["HSE06's band edges were sought on its k-mesh, at points where the ground state's bands lie at or near their edges, and where its own levels pointed to a narrower gap. So a place that symmetry doesn't fix is usually taken from those bands, and is only rough.", "The change that spin–orbit coupling makes to the gap is from HSE06 made self-consistent with it.", "Coordinates of k are in the reciprocal axes of the conventional cell."], "values": {"band_gap_eV": 3.66, "gap_type": "indirect", "valence_top_at": "near k = (0.19, 0.5, 0.37)", "conduction_bottom_at": "Γ", "least_direct_gap_eV": 3.9, "least_direct_gap_at": "near k = (0, 0, 0.25)", "band_gap_with_spin_orbit_eV": 3.66, "least_direct_gap_with_spin_orbit_eV": 3.9}, "structure": {"cell": {"a": 4.98, "b": 5.916, "c": 5.234, "beta": 92.26}, "sites": [["Tl", "2e", 0, 0.1882, 0.25], ["Ta", "2f", 0.5, 0.6716, 0.25], ["O", "4g", 0.2465, 0.1234, 0.6051], ["O", "4g", 0.2922, 0.4034, 0.0554]], "relaxed_in": "r²SCAN", "starting_structure": "a calculated one, made by putting other elements into a structure from the Materials Project or the Crystallography Open Database and relaxing it with the learned potential PET-OMat"}, "ground_state": {"method": "r²SCAN", "program": "dft", "energy_above_hull_meV_per_atom": 0, "band_gap_eV": 2.71, "band_gap_with_spin_orbit_eV": 2.71, "magnetic_order": "none"}, "run_times": {"this_property": ["HSE06 single point with band energies, 2 runs (12 atoms): 14 s (36 k-points, bands at 2 k-points) and 20 s (60 k-points, bands at 13 k-points) on 16 vCPUs (AMD EPYC).", "HSE06+SOC single point with band energies (12 atoms, 36 k-points, bands at 2 k-points): 87 s on 16 vCPUs (AMD EPYC).", "Together these used 32 vCPU-minutes."]}}